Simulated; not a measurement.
{"formula": "Sc2NiGa5", "space_group": "I4/mmm", "property": "orbital make-up of the electronic states", "method": {"name": "r²SCAN, with Löwdin's projections of the states", "program": "our DFT code", "known_error": "In our tests on 61 crystals, our DFT code and VASP agreed within 0.05 eV on a centre and 1 point on a share nine times in ten, but another choice of orbitals often changes a share by 10 to 60% of itself, and typically moves a centre by 0.1 eV, or by 0.3 for an early metal's d and 0.7 for a metal's p."}, "notes": ["Our DFT code projects the states on free atoms' orbitals, made orthogonal by Löwdin's method, and our own script averages over energy, so counts and shares are approximate.", "A shell's centre is the mean energy of the middle 80% of its filled states, over all its element's atoms, and its marks are the means around their 10% and 90% points. Its count includes its share of the bonds, so a formally empty shell has one too.", "Energies are from the Fermi level, and states are counted down to −12 eV, or −17 for Sc 3d, Ga 4s and Ga 4p. A shell may have gaps between its marks, so its centre is a mean and needn't be a level. Weight in a distant band can pull a mark far out, and the centre too.", "Densities of states are of both spins, and are converged to about 5%, except beside narrow peaks and in dips. Those at the Fermi level are averaged over about 0.1 eV, so beside a steep edge they take in its tail.", "The rest of the states lies in shells that aren't named, such as most elements' outer s, or in no orbital, as between the atoms. Most metals' empty p shells aren't projected on, so their neighbours' counts and shares take in part of that weight.", "The d shell of Sc is wide enough to take in part of the neighbours' states, so its weight in the filled states and at the Fermi level can be too high."], "caution": "The crystal's structure or ground state is in some doubt; see the notes after the results.", "structure": {"cell": {"a": 5.648, "c": 8.005}, "sites": [["Sc", "4c", 0, 0.5, 0], ["Ni", "2a", 0, 0, 0], ["Ga", "2b", 0, 0, 0.5], ["Ga", "8f", 0.25, 0.25, 0.25]], "relaxed_in": "r²SCAN", "starting_structure": "a calculated one from the Alexandria database"}, "values": {"filled_shells": {"Sc 3d": {"electrons_per_atom": 2.1, "centre_eV": -2.16, "lower_mark_eV": -6.1, "upper_mark_eV": -0.3}, "Ni 3d": {"electrons_per_atom": 8.8, "centre_eV": -1.67, "lower_mark_eV": -2.7, "upper_mark_eV": -0.7}, "Ga 4s": {"electrons_per_atom": 1.1, "centre_eV": -6.51, "lower_mark_eV": -10.0, "upper_mark_eV": -2.4}, "Ga 4p": {"electrons_per_atom": 2.2, "centre_eV": -3.63, "lower_mark_eV": -8.4, "upper_mark_eV": -0.9}}, "states_at_the_fermi_level_per_eV_per_atom": 0.35, "mean_states_per_eV_per_atom_in_ranges_from_the_fermi_level": {"−1.5 to 0 eV": 0.66, "−0.3 to 0 eV": 0.45, "0 to 0.3 eV": 0.4, "0 to 1.5 eV": 0.35}, "shares_at_the_fermi_level_percent": {"Sc 3d": 38, "Ga 4p": 27, "Ni 3d": 21, "Ga 4s": 8, "the rest": 6}, "states_at_the_fermi_level_per_eV_per_atom_of_its_element": {"Sc 3d": 0.54, "Ni 3d": 0.59, "Ga 4s": 0.044, "Ga 4p": 0.16}}, "ground_state": {"method": "r²SCAN", "program": "our DFT code", "energy_above_hull_meV_per_atom": 113, "magnetic_order": "antiferromagnetic", "kind_of_order_is_decided_in_this_method": false}, "notes_on_the_results": {"notes": ["Within 1.5 eV of the Fermi level the density of states, per eV and atom and averaged over about 0.1 eV, is highest (1.15) at the lower end of that range. Within 1.5 eV of the Fermi level it is lowest (0.31) at +0.80 eV.", "The remaining notes are on the crystal's structure and ground state.", "The magnetic order is undecided, since the lowest states are too close to rank with confidence. Only some starts reach its moments, and DFT often gives such a metal moments that the real one lacks, so this one's may not be real."]}, "run_times": {"this_property": ["Our DFT code, r²SCAN single point with density of states (16 atoms, 245 k-points, 1,152-point k-mesh for the density of states, spin-polarised): 51 s on 16 vCPUs (AMD EPYC)."]}}